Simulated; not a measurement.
{"formula": "C4H14O6P2Sn", "space_group": "P2_1/c", "property": "Seebeck coefficient against doping and temperature", "of": {"carriers": "electrons"}, "method": {"name": "Boltzmann equation at a constant relaxation time, on HSE06's bands with spin–orbit coupling, as our own script fitted them to its levels and r²SCAN's", "program": "The DFT code and BoltzTraP2 26.3.1", "known_error": "In our only tests with gaps over 1 eV in r²SCAN, on three oxides and TiCoSb, whose gaps reach 2.2 eV, it fell short of all 14 measured coefficients, typically by a third. Our checks add no k-points between the lines that a note describes, so a value can occasionally be off by several times what they show, above all where many bands cross near an edge, as in a supercell."}, "notes": ["Each mass is that of one parabolic band with as many electrons and the same conductivity or Seebeck coefficient.", "The values without an axis are for grains of all orientations side by side. In so low a symmetry the axes are the conductivity's principal ones, which are found anew at each doping and temperature.", "While one sign of carrier conducts, the coefficient depends on how the relaxation time changes with energy, and not on its length. The second set of values has scattering in proportion to the density of states, which in doped crystals missed measurements by more, nearly always falling short, and sometimes had the wrong sign.", "The highest power factor is sought among the dopings of 10¹⁷ to 10²¹ per cm³ that give the coefficient the carriers' own sign, and leave the Fermi level within 0.5 eV of the gap.", "Doping only moves the Fermi level in the static crystal's bands, which is crude at 10²¹ per cm³. Phonon drag and polarons are left out, and whether the crystal can be so doped or so heated isn't calculated.", "The remaining notes are on the crystal's structure and ground state.", "The gap in r²SCAN+rVV10 is typically 20 to 30% too narrow, by our tests."], "values": {"net_doping_per_cm3": [1e+18, 1e+19, 1e+20, 1e+21], "seebeck_coefficient_microvolt_per_K": {"300 K": [-615, -418, -228, -81], "600 K": [-704, -506, -310, -125], "900 K": [-740, -541, -343, -146]}, "seebeck_coefficient_with_scattering_by_density_of_states_microvolt_per_K": {"300 K": [-555, -358, -176, -30], "600 K": [-647, -449, -254, -81], "900 K": [-698, -499, -302, -118]}, "seebeck_coefficient_by_axis_microvolt_per_K": {"best conducting": {"300 K": [-620, -423, -234, -81], "600 K": [-706, -507, -311, -122], "900 K": [-737, -538, -340, -140]}, "second": {"300 K": [-612, -414, -222, -66], "600 K": [-693, -495, -298, -114], "900 K": [-731, -533, -335, -140]}, "third": {"300 K": [-607, -410, -223, null], "600 K": [null, null, null, null], "900 K": [null, null, null, null]}}, "conductivity_over_relaxation_time_1e18_per_ohm_m_s": {"300 K": [0.016, 0.16, 1.5, 13], "600 K": [0.013, 0.13, 1.3, 11], "900 K": [0.011, 0.11, 1.1, 9.3]}, "conductivity_over_relaxation_time_by_axis_1e18_per_ohm_m_s": {"best conducting": {"300 K": [0.022, 0.22, 2.1, 20], "600 K": [0.019, 0.19, 1.9, 16], "900 K": [0.016, 0.16, 1.5, 13]}, "second": {"300 K": [0.016, 0.16, 1.6, 12], "600 K": [0.013, 0.13, 1.2, 9.9], "900 K": [0.0099, 0.099, 0.97, 8.2]}, "third": {"300 K": [0.0086, 0.086, 0.81, null], "600 K": [null, null, null, null], "900 K": [null, null, null, null]}}, "fermi_level_above_the_conduction_band_bottom_eV": {"300 K": [-0.12, -0.06, 0.01, 0.12], "600 K": [-0.3, -0.18, -0.06, 0.1], "900 K": [-0.5, -0.33, -0.14, 0.07]}, "conductivity_mass_in_electron_masses": {"300 K": [1.8, 1.8, 1.9, 2.1], "600 K": [2.2, 2.2, 2.2, 2.5], "900 K": [2.6, 2.6, 2.7, 3.0]}, "seebeck_mass_in_electron_masses": {"300 K": [2.6, 2.6, 2.6, 2.8], "600 K": [2.6, 2.6, 2.6, 2.4], "900 K": [2.2, 2.2, 2.2, 2.0]}, "highest_power_factor_over_relaxation_time_1e10_W_per_m_K2_s": {"300 K": 9.6, "600 K": 19, "900 K": 21}, "doping_at_that_power_factor_per_cm3": {"300 K": 4e+20, "600 K": 6e+20, "900 K": 6e+20}, "seebeck_coefficient_at_that_power_factor_microvolt_per_K": {"300 K": -135, "600 K": -169, "900 K": -189}, "gap_of_these_bands_eV": 7.1}, "structure": {"cell": {"a": 5.157, "b": 16.126, "c": 7.79, "beta": 127.22}, "sites": [["Sn", "2a", 0, 0, 0], ["H", "4e", 0.1258, 0.209, 0.7978], ["H", "4e", 0.1425, 0.6065, 0.0237], ["H", "4e", 0.2829, 0.1904, 0.3112], ["H", "4e", 0.2486, 0.2243, 0.5151], ["H", "4e", 0.255, 0.6489, 0.6775], ["H", "4e", 0.4393, 0.5708, 0.883], ["H", "4e", 0.4399, 0.0823, 0.7866], ["C", "4e", 0.1389, 0.2266, 0.3439], ["C", "4e", 0.3565, 0.5866, 0.7211], ["P", "4e", 0.2527, 0.6046, 0.2384], ["O", "4e", 0.0454, 0.5416, 0.2479], ["O", "4e", 0.1914, 0.6959, 0.2835], ["O", "4e", 0.3831, 0.0942, 0.1109]], "relaxed_in": "r²SCAN+rVV10", "starting_structure": "a measured one from the Crystallography Open Database"}, "ground_state": {"method": "r²SCAN+rVV10", "program": "dft", "energy_above_hull_meV_per_atom": 133, "magnetic_order": "none"}, "notes_on_the_results": {"notes": ["The bands are r²SCAN's, corrected by a fit to HSE06's own levels at 36 k-points. Near the edges the fit misses a point that is left out of it by about 1 meV, on average.", "The bands have a gap of 7.10 eV, against a gap of 6.17 eV in r²SCAN with spin–orbit coupling.", "The sums count the calculated bands' states within 1.2 eV of the band edges, with BoltzTraP2's limit on the Fermi function's argument (fd._FD_XMAX) set to 60. For the second set, our script finds the mean squared velocity at each energy in bins of 0.005 meV, on up to eight randomly shifted k-meshes.", "BoltzTraP2 interpolated the bands from 738 k-points that symmetry leaves distinct, and misses further points near the edges by about 1 meV. The crystal's lattice planes lie up to 16.1 Å apart, so each k-point near a band edge was put on a line of 16 across the zone, at right angles to those planes. As a check, the sums were repeated with lines of half as many, and with a Fourier series that is smoother from one line to the next, each time with other random shifts. That changes the given tables of Seebeck coefficients and conductivities by 4% or less, with a coefficient's size taken as at least 86 μV/K and at most 500. Any that it changes by over 5%, or doesn't give, is null, as is an axis's coefficient wherever its conductivity is. So is any mass or power factor that rests on one, or itself changes by over 10%, or whose best doping isn't settled.", "The remaining notes are on the crystal's structure and ground state.", "Its volume ends 7% smaller than in the measured structure from which it began. The calculation leaves out thermal and zero-point expansion."]}, "run_times": {"this_property": ["r²SCAN single point, 2 runs (54 atoms): 8 s (18 k-points) and 16 s (80 k-points) on 16 vCPUs (AMD EPYC).", "r²SCAN single point with band energies, 3 runs (54 atoms, 18 k-points): from 12 s (bands at 25 k-points) to 18 s (bands at 47 k-points) on 16 vCPUs (AMD EPYC), summing to 48 s.", "r²SCAN+SOC single point with band energies, 7 runs (54 atoms, 18 k-points): from 24 s (bands at 6 k-points) to 91 s (bands at 77 k-points) on 16 vCPUs (Intel Xeon), summing to 6.3 min.", "Gaussian-process model of a hybrid's correction to the bands, 3 runs: 2 s each on 4 vCPUs, summing to 6 s.", "HSE06+SOC single point with band energies, 4 runs (54 atoms, 10 k-points, light settings): from 67 s (bands at 6 k-points) to 5.1 min (bands at 9 k-points) on 32 vCPUs, summing to 11 min.", "r²SCAN+SOC single point with band energies, 7 runs (54 atoms, 18 k-points): from 2.8 min (bands at 81 k-points) to 4.4 min (bands at 80 k-points) on 16 vCPUs (Intel Xeon), summing to 23 min.", "BoltzTraP2, band interpolation and Boltzmann transport, 3 runs (54 atoms, 18 bands): from 33 s (398 irreducible k-points) to 60 s (738 irreducible k-points) on 4 vCPUs (Intel Xeon), summing to 2.5 min.", "Together these used 14 vCPU-hours."]}}